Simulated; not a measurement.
{"formula": "Ti3Co2Sn3", "space_group": "P-62m", "property": "magnetic moments under pressure", "method": {"name": "r²SCAN, from cells of slightly less and more volume with the shape and atoms relaxed, at 0 K", "program": "dft", "known_error": "In our tests of r²SCAN on three strongly magnetic metals, the net moment's fall with pressure was within 12% of the measured one in two of them, but three times too small in YFe₂, and in 29 crystals whose d ln m/d ln V was 1 or more, another meta-GGA found no magnetic order in half, and typically differed by a factor of two in the rest."}, "notes": ["The values leave out spin–orbit coupling.", "The remaining notes are on the crystal's structure and ground state.", "r²SCAN puts the magnetic metals Cr, Fe and Co too low in energy beside many of their compounds, so one that has been made can seem unstable, most of all where that element is among its competing phases.", "r²SCAN can give a metal moments that are too large, or that the real one lacks, and can choose the wrong order."], "structure": {"cell": {"a": 7.103, "c": 3.101}, "sites": [["Ti", "3f", 0.3953, 0, 0], ["Co", "2d", "1/3", "2/3", 0.5], ["Sn", "3g", 0.7397, 0, 0.5]], "relaxed_in": "r²SCAN", "starting_structure": "a calculated one from the Alexandria database"}, "values": {"log_moment_slope_with_log_volume": 2.04, "hydrostatic_bulk_modulus_GPa": 118}, "ground_state": {"method": "r²SCAN", "program": "dft", "energy_above_hull_meV_per_atom": 98, "magnetic_order": "antiferromagnetic"}, "notes_on_the_results": {"notes": ["With 2% less and more volume (steps of 0.02 in ln V), and the shape and atoms relaxed, in the same magnetic order, the pressure changes by +2.48 and −2.23 GPa, which is a bulk modulus of 118 GPa. Each 1% of volume changes a by 0.34% and c by 0.33%.", "The integral of the spin density's size, which is 0.46 μB per atom, changes by −4.08% when squeezed and by +4.07% when stretched, so d ln m/d ln V is 2.04."]}, "run_times": {"this_property": ["r²SCAN relaxation in a fixed cell, 5 runs (8 atoms, 784 k-points, spin-polarised): from 30 s (1 step) to 52 s (4 steps) on 16 vCPUs (Intel Xeon), summing to 3.2 min."]}}